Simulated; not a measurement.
{"formula": "Gd2MgTiO6", "space_group": "P2_1/c", "property": "Mössbauer parameters", "of": {"nucleus": "155Gd"}, "method": {"name": "r²SCAN", "program": "dft", "known_error": "In our tests its isomer shifts missed 17 measured ones by 0.02 mm/s on average, of a range of 0.7."}, "notes": ["The parameters are for atoms at rest. Velocities are for the γ ray of 86.5 keV. The coupling is eQVzz, for the ground level's tabulated quadrupole moment Q of +1270 mb (Stone, IAEA, INDC(NDS)-0833, 2021).", "The isomer shift is against a source in SmPd₃, from the density at the nucleus by a straight line that is fitted to the measured shifts of 17 sites. Thirteen of those sites are in closely related silicides, and none is in an oxide. In our tests on three metals, Vzz was 0.4 to 1.6 times the measured one.", "Spin–orbit coupling is left out, which can move the gradients at and beside Gd. In our tests it moved some heavy elements' by next to nothing, and Bi's in Bi₂Se₃ by over half.", "The gradients are those of the magnetic state, whose order, uneven filling of the orbitals or slight distortion can give a site a gradient or an asymmetry that the structure's symmetry forbids.", "The remaining notes are on the crystal's structure and ground state.", "In a wide-gap oxide of Ti, V, Nb, Ta, Mo or W, the gap in r²SCAN is typically 0 to 15% below the measured edge of absorption, by our tests.", "r²SCAN can choose the wrong magnetic order, or give one to a crystal that really has none."], "values": {"sites": {"Gd": {"isomer_shift_mm_per_s": 0.54, "quadrupole_coupling_mm_per_s": -6.41, "Vzz_1e21_V_per_m2": -14.6, "asymmetry": 0.28, "Vzz_axis": "at 67° to its shortest bond (to O)"}}}, "structure": {"cell": {"a": 5.354, "b": 5.606, "c": 9.35, "beta": 124.75}, "sites": [["Gd", "4e", 0.2332, 0.0617, 0.7487], ["Mg", "2a", 0, 0, 0], ["Ti", "2d", 0.5, 0, 0.5], ["O", "4e", 0.1529, 0.1915, 0.4482], ["O", "4e", 0.2543, 0.707, 0.4436], ["O", "4e", 0.3605, 0.0359, 0.2566]], "relaxed_in": "r²SCAN", "starting_structure": "a calculated one from the Open Quantum Materials Database"}, "ground_state": {"method": "r²SCAN", "program": "dft", "energy_above_hull_meV_per_atom": 0, "magnetic_order": "antiferromagnetic"}, "notes_on_the_results": {"notes": ["No hyperfine field is given, since in our tests at Eu and Gd its contact part was 3 to 8 times the whole measured field."]}, "run_times": {"this_property": ["r²SCAN single point with electric field gradients (20 atoms, 180 k-points, spin-polarised): 82 s on 16 vCPUs (Intel Xeon)."]}}